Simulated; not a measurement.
{"formula": "InAlSb2", "space_group": "I-42d", "property": "surface energy and band edges", "of": {"face": "(0 0 1)", "terminations": ["InAl, with 2 Sb at 1.58 Å beneath it as cut", "2 Sb, with InAl at 1.58 Å beneath it as cut"]}, "method": {"name": "r²SCAN+rVV10 on a slab", "program": "dft"}, "notes": ["The cut breaks 5.0 Al–Sb (2.67 Å) and 5.0 In–Sb (2.82 Å) bonds per nm², for the two new faces together.", "The slab's two sides differ, so its energy and stress are their means, and any pair of numbers is in the order of the terminations.", "The slab is bare and stoichiometric. A learned potential (PET-OMat) chose its cut.", "The values leave out spin–orbit coupling.", "The remaining notes are on the crystal's structure and ground state.", "Without spin–orbit coupling, a narrow gap in r²SCAN+rVV10 of a compound of Sb, Te, Hg or Tl can be too wide as well as too narrow.", "With spin–orbit coupling a gap in r²SCAN+rVV10 is usually too narrow, so it needn't be nearer the real one than the gap without."], "caution": "Some of these results are doubtful; see the notes after them.", "structure": {"cell": {"a": 6.335, "c": 12.634}, "sites": [["In", "4a", 0, 0, 0], ["Al", "4b", 0, 0, 0.5], ["Sb", "8d", 0.271, 0.25, 0.125]], "relaxed_in": "r²SCAN+rVV10", "starting_structure": "a calculated one from the Alexandria database", "slab": {"atoms": 24, "thickness_A": 19.0, "surface_cell": {"a": 6.33, "b": 6.33, "gamma": 90.0}}}, "values": {"mean_surface_energy_J_per_m2": null, "ionisation_energy_eV": null, "electron_affinity_eV": null}, "ground_state": {"method": "r²SCAN+rVV10", "program": "dft", "energy_above_hull_meV_per_atom": 0, "magnetic_order": "none"}, "notes_on_the_results": {"notes": ["As cut, the slab has an electric field inside, from a polar cut or from charge that passes between its sides, and it wasn't relaxed. Another termination of this face needn't have one. Such a field tilts a slab's levels, and makes its energy depend on its thickness. So its figures are unreliable, and none is given as a value."], "on_the_method": {"known_error": "None applies, since it gives no value."}}, "run_times": {"this_property": ["The learned potential PET-OMat, first guess at the structure, which DFT may not use (8 atoms): 9 s on 4 vCPUs (AMD EPYC).", "The learned potential PET-OMat, screening and relaxations of candidate slabs, 3 runs (at most 128 atoms): from 46 s (1 face) to 4.4 min (13 faces) on 16 vCPUs (AMD EPYC), summing to 6.0 min.", "r²SCAN+rVV10 relaxation in a fixed cell, 6 runs (cell with vacuum): from 23 s (24 atoms, 9 k-points, 5 steps) to 2.2 min (64 atoms, 8 k-points, 7 steps) on 16 vCPUs (AMD EPYC), summing to 5.4 min.", "r²SCAN+rVV10 single point, 10 runs: from 16 s (24 atoms, 16 k-points, cell with vacuum) to 68 s (64 atoms, 10 k-points, cell with vacuum) on 16 vCPUs (AMD EPYC), summing to 5.8 min.", "r²SCAN+rVV10 single point, 6 runs: from 7 s (8 atoms, 4×4×4 k-mesh) to 48 s (16 atoms, 60 k-points) on 4 vCPUs, summing to 2.5 min.", "r²SCAN+rVV10 single point with band energies, 3 runs (cell with vacuum): from 65 s (40 atoms, 9 k-points, bands at 20 k-points) to 2.3 min (64 atoms, 10 k-points, bands at 14 k-points) on 16 vCPUs (AMD EPYC), summing to 4.9 min.", "r²SCAN+rVV10 single point with band energies, 2 runs (8 atoms, bands at 1 k-point): 7 s (75 k-points) and 10 s (32 k-points) on 4 vCPUs.", "HSE06 single point with band energies (8 atoms, 75 k-points, bands at 2 k-points): 31 s on 16 vCPUs (AMD EPYC).", "HSE06 single point, 2 runs (cell with vacuum): 4.2 min (32 atoms, 2 k-points) and 6.0 min (24 atoms, 4 k-points) on 16 vCPUs (AMD EPYC).", "HSE06 single point (48 atoms, 6 k-points, cell with vacuum): 36 min on 32 vCPUs (AMD EPYC).", "Together these used 28 vCPU-hours.", "These runs were for 4 cuts of its faces together."]}}